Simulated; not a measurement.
{"title": "A matched pair for the selective deposition of Mo: Mo(MeCp)(CO)₂(NO), with aniline as the inhibitor, on Mo(110) and on Si₃N₄", "precursor": "Mo(MeCp)(CO)₂(NO) [dicarbonyl(methylcyclopentadienyl)(nitrosyl)molybdenum]", "inhibitor": "aniline", "co-reactant": "H₂ [hydrogen]", "series": ["Selective deposition: each precursor, after aniline, on two surfaces. The first is bare Mo(110), and the second is amorphous Si₃N₄ with 4.3 NH₂ and 4.3 NH per nm²", "Selective deposition: Mo(MeCp)(CO)₂(NO) [dicarbonyl(methylcyclopentadienyl)(nitrosyl)molybdenum], after each inhibitor, on two surfaces. The first is bare Mo(110), and the second is amorphous Si₃N₄ with 4.3 NH₂ and 4.3 NH per nm²"], "method": "Plane-wave PAW DFT, on periodic slabs. Learned potentials quenched any glass and proposed the poses and paths, and r²SCAN+rVV10 refined the lowest, so it gives the structures, bond lengths and charges. The other functionals' energies are single points on those structures, with hybrids only where the slab has a gap. A lower pose or path may exist, and only a few sorts of first reaction were searched. On a layer those were up to three sorts at what is left of the surface, and one attack on the inhibitor.", "known_errors": "Such calculations failed our test of whether they predict a measured selectivity. A kinetic rule, which we fixed beforehand, turned their energies into a call of growth on one surface, on the other, or with no selectivity. It was right for 22 of 50 published cases (44%), where always saying “no selectivity” is right for 25. Of the 25 selective cases it got 6 and had 3 backwards, and it called 9 of the other 25 selective. Where all the functionals agreed it was right for 19 of 38. On 24 further cases it got 11, as does that same guess. This tests the slabs, the energies and that rule together, and says nothing of any one energy's accuracy. The simpler comparisons of rates that are given here weren't tested themselves, and neither they nor the methods' agreement should be read as a forecast of whether or where a film grows. Each surface is one small, ideal patch, which is taken to stay as it is. A rate is that of the most reactive site that was found, however scarce, so a face with few such sites can seem as reactive as one with many. Steps, grain boundaries, dirt, later reactions, the precursor's decomposition in the gas and the growth of nuclei are left out, so a ratio of first steps' rates isn't a film's selectivity. This method's transition states missed our check against measurements: r²SCAN+rVV10 put 18 of 19, mostly of small molecules on silicon and metals, lower against the gas than experiments do, and was off by 0.38 eV on average (76% of their mean size, or 3.7 decades in a rate at 250 °C), and rev-vdW-DF2 by 0.30 eV (59%). A second check judged r²SCAN+rVV10's mean errors by pass marks that we fixed beforehand. Its measurements are mostly of small molecules, and its desorptions mostly of weakly bound ones, near 200 K. The 55 free-energy barriers to desorption from metals were 22% off, mostly too high, which passes, but is no better than guessing one value for all (rev-vdW-DF2 was 30% off, mostly too low, and misses). Without Au and Ag r²SCAN+rVV10's error is 32%, which would miss. The 31 on bare oxides and graphite were 18% off, which passes (rev-vdW-DF2 was 29% off, and misses). The 20 prefactors of desorption were 1.5 decades off, mostly too high, which only just passes, but is no better than guessing one value for all. The 16 free-energy barriers to a first reaction on metals were 26% off, mostly too low, which misses (rev-vdW-DF2 was 26% off, mostly too low, and misses). The 14 free-energy barriers to a layer's decomposition on metals were 51% off, mostly too high, which misses, and is no better than guessing one value for all (rev-vdW-DF2 was 50% off, and misses). The worst was four times too high, in a perfect layer that left its fragments no free site, and 3 more layers gave no value. The 10 chances that a precursor reacts at a collision were 4.2 decades off, too high in 8, which misses, and is no better than guessing one value for all (rev-vdW-DF2 was 4.0 decades off, too high in 8, and misses). About half of those references are our estimates from the dose that saturates a face, whereas the calculation is for its best site. The 12 chances that H₂ or CH₄ reacts at a collision with a metal were 1.6 decades off, too high in 12, which passes (rev-vdW-DF2 was 1.0 decades off, too high in 10, and passes). The 43 full layers' densities were 27% off, which misses. On metals the outcome was right for 42 of 43 molecules that react on heating, and 18 of 27 that leave whole, which misses. Another 5 of its slowest cases hadn't ended. No rate was checked for a precursor of Mo, Ru or Hf, on a native oxide, or for any precursor on a layer. The Si₃N₄ slab isn't in its lowest form. The values here count from the slab as it was prepared, unless they say otherwise.", "definitions": "Energies are electronic ones, in eV, with no zero-point term. A binding energy, a top and a reaction energy count from the surface and the molecule apart, and are negative where they lie lower. A reaction's top is its highest saddle, or what stands in for one, and its products may lie higher still. Its barrier is that top above the whole molecule's bound state, as it's given. No barrier was searched between that state and the gas or a path's start, so the desorption barrier is taken as the binding's size. A reaction's values are those of the site where its path was followed, and its product may lie lower at another. A table of the fastest reaction's rates takes each method's own fastest at each temperature. But on a layer each reaction's way in from the gas was followed too, and gives the top where it's the harder step. A layer's loss counts from the intact layer, with any co-reactant apart. It's that of one of the better-held molecules, so a weaker one may go sooner, and the last ones later. A method that has no value for it is given r²SCAN+rVV10's in the fates. Those and the uptakes are a freshly dosed layer's, before any co-reactant. A star marks what is bound to the surface, and ·H a molecule or ligand that has taken up a hydrogen.", "rates": {"about": "Rates are by transition-state theory, from each named method's energies on r²SCAN+rVV10's structures, with a value for each temperature. The spread is the range of the methods' logarithms. rev-vdW-DF2 and optB88-vdW are close kin, so their agreement shows little. Gases are ideal, with their translation, rigid rotation, symmetry number and spin. Calculated vibrations are r²SCAN+rVV10's harmonic ones, of the whole molecule and of the surface's light atoms that it engages. A small imaginary one counts as real, and any under 50 cm⁻¹ is raised to that. Estimated vibrations come from a rule of ours, which turns a gas's rigid motions into soft vibrations and is fitted to calculated ones, so their prefactors are only typical ones. On 919 calculated states, most of them outside that fit, it misses the free energy's thermal part by 12% on average (about 13-fold in a rate at 280 °C), and by far more with bulky ligands, so it's shifted to match a like calculated state where there is one. For a bulky precursor that is bonded or reacting on an insulator's layer, that shift instead comes from fits of ours to how tightly its structure is held, made on about 4,000 calculated states. With each face left out in turn, they miss those states' thermal part by 5% on average (about threefold in a rate at 250 °C). They're less sure in the most crowded states, and at a top that is no saddle. On a conductor's layer the same fits are used, and are less sure, since they were made on insulators. They're corrected there by half of their mean miss on the clean face, for that precursor or else for others. Every site is taken to cover 0.2 nm², to match the calculated one, to ignore its neighbours and to trap each molecule that strikes it while it's empty. Desorption follows from that by detailed balance. “At once” marks a constant over kT/h, about 10¹³ s⁻¹, where this theory fails and no spread is given. A reaction's rate is how fast an unreacted site is converted for good, if that were its only reaction. A product can fall back until its by-product leaves, or until a further step uses it up, which is assumed to take a second. Only the time that a site spends unreacted is counted, so a rate can exceed that step's. A layer's group that leaves as a molecule counts as lost only once it's in the gas. An H atom that splits off an arriving molecule on a metal is assumed not to return. The rate includes the wait for a molecule, so it can't exceed the collisions, and methods that all reach that limit may still differ on the barrier. Tunnelling, other conformers and a weakly bound molecule's free gliding are left out, so the spread isn't the whole error. These are single steps on an ideal face, and not rates of growth.", "celsius": [150, 250, 350], "pressures_Pa": {"precursor": 10, "inhibitor": 100, "co-reactant": 100}}, "surfaces": {"Mo(110)": {"is": "bare Mo(110)", "work_function_eV": {"r²SCAN+rVV10": 4.74}}, "Si₃N₄": {"is": "amorphous Si₃N₄ with 4.3 NH₂ and 4.3 NH per nm²", "note": "This is one patch of 1.2 nm² of one glass, whose sites differ from each other and from other patches'. Its top has tetrahedra that share an edge, which may be unusually reactive.", "slab's_band_edges_from_the_vacuum_eV": {"r²SCAN+rVV10": {"highest_filled": -4.53, "lowest_empty": -0.76}, "HSE06-D3(BJ)": {"highest_filled": -5.15, "lowest_empty": -0.75}}}}, "precursor_on_the_clean_surfaces": {"Mo(110)": {"cell": "1.12 nm², 64 atoms before the gas, 3×3 k-points and 540 eV", "doubts": ["Some of these results are doubtful; see the notes after them."], "whole_molecule": {"held_by": "3 bonds between its N and the face's Mo, 3 bonds between its Mo and the face's Mo, 6 bonds between its C and the face's Mo and 5 bonds between its O and the face's Mo", "shortest_distances_Å": {"its N to the face's Mo": 2.09, "its Mo to the face's Mo": 2.8, "its C to the face's Mo": 2.18}, "its_most_stretched_bond": "N–O, by 24%", "bader_charge_of_the_bound_molecule_e": -2.99, "binding_energy_eV": {"r²SCAN+rVV10": -6.82, "rev-vdW-DF2": -6.15, "optB88-vdW": -5.97, "spread": "0.85 eV (12%)"}, "vibrations": "calculated", "desorption": {"log10_prefactor_per_second_at_250_C": 21.5, "log10_rate_constant_per_second": {"r²SCAN+rVV10": [-60.1, -44.5, -33.9], "rev-vdW-DF2": [-52.1, -38.0, -28.5], "optB88-vdW": [-50.0, -36.3, -27.0], "spread": [10.1, 8.2, 6.9]}}}, "fastest_reaction_by_r²SCAN+rVV10_at_250_C": {"equation": "Mo(MeCp)(CO)₂(NO) → O* + C₈H₇MoNO₂*", "doubts": ["Some of these results are doubtful; see the notes after them."], "sort": "scission of its N–O bond", "lengths_at_its_top_Å": {"N–O, parting": 1.6}, "bader_charge_of_the_gas's_atoms_at_its_end_e": -3.93, "barrier_eV": {"r²SCAN+rVV10": 0.05, "rev-vdW-DF2": 0.0, "optB88-vdW": -0.01, "spread": "0.06 eV"}, "reaction_energy_eV": {"r²SCAN+rVV10": -10.72, "rev-vdW-DF2": -9.84, "optB88-vdW": -9.71, "spread": "1.01 eV (9%)"}, "vibrations": "calculated", "log10_prefactor_per_second_at_250_C": 13.2, "notes_on_the_results": {"doubts": ["Its reaction energy is that of a lower form of the product, to which no way was calculated."]}}, "log10_rate_of_the_fastest_reaction_per_site_per_second": {"r²SCAN+rVV10": [4.2, 4.2, 4.1], "rev-vdW-DF2": [4.2, 4.2, 4.1], "optB88-vdW": [4.2, 4.2, 4.1], "spread": [0.0, 0.0, 0.0]}, "other_reactions": [{"equation": "Mo(MeCp)(CO)₂(NO) → Mo(MeCp)(CO)₂* + NO*", "doubts": ["Some of these results are doubtful; see the notes after them."], "r²SCAN+rVV10": {"reaction_energy_eV": -6.86}, "notes_on_the_results": {"doubts": ["Its reaction energy is that of a lower form of the product, to which no way was calculated."]}}], "notes_on_the_results": {"doubts": ["The bound molecule has a bond far longer than in the gas (N–O, by 24%), so it's only loosely called whole."]}}, "Si₃N₄": {"cell": "1.16 nm², 105 atoms before the gas, 1×1 k-points and 540 eV", "doubts": ["Some of these results are doubtful; see the notes after them."], "whole_molecule": {"held_by": "no bond or hydrogen bond, going by distances", "shortest_distances_Å": {"its Mo to the face's H": 3.07}, "bader_charge_of_the_bound_molecule_e": -0.04, "binding_energy_eV": {"r²SCAN+rVV10": -0.87, "rev-vdW-DF2": -0.76, "optB88-vdW": -1.0, "HSE06-D3(BJ)": -1.0, "ωB97M-V": -0.97, "spread": "0.24 eV (28%)"}, "vibrations": "calculated", "desorption": {"log10_prefactor_per_second_at_250_C": 18.1, "log10_rate_constant_per_second": {"r²SCAN+rVV10": [9.0, 10.7, 11.9], "rev-vdW-DF2": [10.3, 11.8, 12.8], "optB88-vdW": [7.5, 9.5, 10.9], "HSE06-D3(BJ)": [7.4, 9.4, 10.8], "ωB97M-V": [7.8, 9.8, 11.1], "spread": [2.9, 2.4, 2.0]}}}, "fastest_reaction_by_r²SCAN+rVV10_at_250_C": {"equation": "Mo(MeCp)(CO)₂(NO) → Mo(MeCp)(CO)(NO)* + CO", "sort": "loss of its CO to the gas", "lengths_at_its_top_Å": {"Mo–C, parting": 2.54, "Mo–N, forming": 2.22}, "barrier_eV": {"r²SCAN+rVV10": 1.27, "rev-vdW-DF2": 1.29, "optB88-vdW": 1.26, "HSE06-D3(BJ)": 1.28, "ωB97M-V": 1.16, "spread": "0.13 eV (10%)"}, "reaction_energy_with_the_by_product_in_the_gas_eV": {"r²SCAN+rVV10": 0.24, "rev-vdW-DF2": 0.35, "optB88-vdW": 0.14, "HSE06-D3(BJ)": -0.01, "ωB97M-V": -0.22, "spread": "0.57 eV (237%)"}, "desorption_barrier_of_the_by_product_eV": {"r²SCAN+rVV10": 0.2, "rev-vdW-DF2": 0.17, "optB88-vdW": 0.24, "HSE06-D3(BJ)": 0.2, "ωB97M-V": 0.2, "spread": "0.07 eV (35%)"}, "vibrations": "calculated", "log10_prefactor_per_second_at_250_C": 12.5}, "log10_rate_of_the_fastest_reaction_per_site_per_second": {"r²SCAN+rVV10": [-7.2, -6.1, -5.4], "rev-vdW-DF2": [-8.7, -7.3, -6.4], "optB88-vdW": [-5.6, -4.8, -4.3], "HSE06-D3(BJ)": [-5.7, -4.9, -4.4], "ωB97M-V": [-4.7, -4.1, -3.7], "spread": [4.0, 3.2, 2.7]}, "other_reactions": [{"equation": "N–H* + Mo(MeCp)(CO)₂(NO) → N–Mo(CO)₂(NO)* + MeCpH", "r²SCAN+rVV10": {"reaction_energy_with_the_by_product_in_the_gas_eV": 0.72, "the_same_with_the_product_settled_to_a_lower_form_which_the_rates_do_not_use_eV": 0.35}}], "notes_on_the_results": {"doubts": ["D3's coefficients for Mo switch near these structures, by a step of about 0.09 eV for each such atom, so HSE06-D3(BJ)'s values are less sure."]}}}, "inhibitor_on_the_clean_surfaces": {"Mo(110)": {"cell": "1.12 nm², 64 atoms before the gas, 3×3 k-points and 510 eV", "whole_molecule": {"held_by": "10 bonds between its C and the face's Mo and 1 bond between its N and the face's Mo", "shortest_distances_Å": {"its C to the face's Mo": 2.2, "its N to the face's Mo": 2.3}, "its_most_stretched_bond": "C–C, by 5%", "bader_charge_of_the_bound_molecule_e": -0.97, "binding_energy_eV": {"r²SCAN+rVV10": -3.47, "rev-vdW-DF2": -3.16, "optB88-vdW": -2.94, "spread": "0.53 eV (15%)"}, "vibrations": "calculated", "desorption": {"log10_prefactor_per_second_at_250_C": 19.2, "log10_rate_constant_per_second": {"r²SCAN+rVV10": [-22.3, -14.3, -9.0], "rev-vdW-DF2": [-18.6, -11.3, -6.4], "optB88-vdW": [-16.0, -9.2, -4.7], "spread": [6.3, 5.1, 4.3]}}}, "fastest_reaction_by_r²SCAN+rVV10_at_250_C": {"equation": "aniline → NHPh* + H*, by N–H scission", "doubts": ["Some of these results are doubtful; see the notes after them."], "sort": "scission of its N–H bond", "lengths_at_its_top_Å": {"N–H, parting": 1.4}, "bader_charge_of_the_gas's_atoms_at_its_end_e": -1.69, "barrier_eV": {"r²SCAN+rVV10": 0.92, "rev-vdW-DF2": 0.9, "optB88-vdW": 0.92, "spread": "0.02 eV (2%)"}, "top_eV": {"r²SCAN+rVV10": -2.55, "rev-vdW-DF2": -2.26, "optB88-vdW": -2.02, "spread": "0.53 eV (21%)"}, "vibrations": "calculated", "log10_prefactor_per_second_at_250_C": 13.4, "notes_on_the_results": {"doubts": ["By r²SCAN+rVV10 at 250 °C its H could return within a second, so its rate holds only if that H is carried off.", "Its reaction energy is that of a lower form of the product, to which no way was calculated."]}}, "log10_rate_of_the_fastest_reaction_per_site_per_second": {"r²SCAN+rVV10": [4.4, 5.3, 5.3], "rev-vdW-DF2": [4.6, 5.3, 5.3], "optB88-vdW": [4.4, 5.3, 5.3], "spread": [0.2, 0.0, 0.0]}, "other_reactions": [{"equation": "aniline → C₆H₆N* + H*, by C–H scission"}]}, "Si₃N₄": {"cell": "1.16 nm², 105 atoms before the gas, 1×1 k-points and 510 eV", "whole_molecule": {"held_by": "1 hydrogen bond between its H and the face's N", "shortest_distances_Å": {"its H to the face's N": 2.11}, "bader_charge_of_the_bound_molecule_e": -0.02, "binding_energy_eV": {"r²SCAN+rVV10": -0.89, "rev-vdW-DF2": -0.82, "optB88-vdW": -0.97, "HSE06-D3(BJ)": -0.98, "ωB97M-V": -0.91, "spread": "0.16 eV (18%)"}, "vibrations": "calculated", "desorption": {"log10_prefactor_per_second_at_250_C": 17.1, "log10_rate_constant_per_second": {"r²SCAN+rVV10": [7.8, 9.6, 10.8], "rev-vdW-DF2": [8.7, 10.3, 11.4], "optB88-vdW": [8.8, 10.1], "HSE06-D3(BJ)": [8.8, 10.1], "ωB97M-V": [7.6, 9.4, 10.7]}}}, "fastest_reaction_by_r²SCAN+rVV10_at_250_C": {"equation": "aniline → NHPh* + H*, by N–H scission, opening one of the face's Si–N bonds", "sort": "scission of its N–H bond", "lengths_at_its_top_Å": {"N–H, parting": 1.36, "N–Si, parting": 1.89, "H–N, forming": 1.26, "N–Si, forming": 2.05}, "bader_charge_of_the_gas's_atoms_at_its_end_e": -0.46, "barrier_eV": {"r²SCAN+rVV10": 1.58, "rev-vdW-DF2": 1.53, "optB88-vdW": 1.59, "HSE06-D3(BJ)": 1.59, "ωB97M-V": 1.71, "spread": "0.18 eV (11%)"}, "top_eV": {"r²SCAN+rVV10": 0.69, "rev-vdW-DF2": 0.71, "optB88-vdW": 0.62, "HSE06-D3(BJ)": 0.61, "ωB97M-V": 0.8, "spread": "0.19 eV (28%)"}, "vibrations": "calculated", "log10_prefactor_per_second_at_250_C": 11.9}, "log10_rate_of_the_fastest_reaction_per_site_per_second": {"r²SCAN+rVV10": [-8.0, -6.9, -7.6], "rev-vdW-DF2": [-8.3, -7.6, -8.0], "optB88-vdW": [-7.1, -6.1, -6.9], "HSE06-D3(BJ)": [-7.1, -6.0], "ωB97M-V": [-9.3, -7.6, -7.5]}, "other_reactions": [{"equation": "NH₂* + aniline → NHPh* + NH₃", "r²SCAN+rVV10": {"reaction_energy_with_the_by_product_in_the_gas_eV": -0.27}}]}}, "inhibitor_layers": {"Mo(110)": {"form": "a layer of C₆H₆N from aniline, held by N–Mo and C–Mo bonds (aniline → C₆H₆N* + ½ H₂)", "molecules_in_the_cell": 4, "molecules_per_nm2": 2.6, "height_Å": 2.8, "bonds_to_the_face": {"N–Mo": {"for_each_molecule": 2.2, "mean_Å": 2.29}, "C–Mo": {"for_each_molecule": 9.5, "mean_Å": 2.43}}, "share_of_the_face_hidden_from_above": 0.93, "widest_opening_from_above_Å": 1.1, "widest_opening_with_one_missing_Å": 4.7, "energy_of_adding_the_first_eV": {"r²SCAN+rVV10": -3.3, "rev-vdW-DF2": -3.06, "optB88-vdW": -2.84, "spread": "0.46 eV (14%)"}, "loss_by_H₂": {"equation": "C₆H₆N* + H₂ → aniline + H*", "doubts": ["Some of these results are doubtful; see the notes after them."], "top_eV": {"r²SCAN+rVV10": 1.12, "rev-vdW-DF2": 1.14, "optB88-vdW": 1.23, "spread": "0.11 eV (10%)"}, "note": "In r²SCAN+rVV10 its top is crossed far faster than this, and the rate is set by the escape of what leaves.", "reaction_energy_with_the_by_product_adsorbed_eV": {"r²SCAN+rVV10": -0.27, "rev-vdW-DF2": -0.11, "optB88-vdW": -0.04, "spread": "0.23 eV (85%)"}, "reaction_energy_with_the_by_product_in_the_gas_eV": {"r²SCAN+rVV10": 2.42, "rev-vdW-DF2": 2.2, "optB88-vdW": 2.02, "spread": "0.40 eV (17%)"}, "the_same_with_the_product_settled_to_a_lower_form_which_the_rates_do_not_use_eV": {"r²SCAN+rVV10": 2.03, "rev-vdW-DF2": 1.83, "optB88-vdW": 1.66, "spread": "0.37 eV (18%)"}, "vibrations": "calculated", "notes_on_the_results": {"doubts": ["A stretch of its way has no located saddle, and a higher one may lie there.", "One of its bonds parts where no saddle was located, so its saddle is that of another stage.", "The layer is crowded, in that its weakest molecule gains 0.5 eV less than a lone one in r²SCAN+rVV10. Any one molecule's loss can relieve that, so a fast loss may only thin the layer."]}}}, "Si₃N₄": {"no_layer": "No layer was built, since by r²SCAN+rVV10 the whole molecule leaves within a second even at 100 °C, and no reaction that was found would leave a lasting product within an hour at 1 kPa and up to 400 °C."}}, "precursor_on_a_full_layer": {"Mo(110)": {"cell": "1.54 nm², with 140 atoms in the slab and its layer, 2×2 k-points and a cutoff of 540 eV", "not_searched": ["The clean face's reaction Mo(MeCp)(CO)₂(NO) → Mo(MeCp)(CO)₂* + NO* wasn't searched here."], "whole_molecule": {"held_by": "hydrogen bonding of its O to an inhibitor's H", "shortest_distances_Å": {"its O to an inhibitor's H": 2.22}, "height_of_its_Mo_above_the_undisturbed_layer's_highest_heavy_atom_Å": 3.7, "bader_charge_of_the_bound_molecule_e": -0.03, "binding_energy_eV": {"r²SCAN+rVV10": -0.75, "rev-vdW-DF2": -0.62, "optB88-vdW": -0.85, "spread": "0.23 eV (31%)"}, "vibrations": "estimated", "desorption": {"log10_prefactor_per_second_at_250_C": 17.9, "log10_rate_constant_per_second": {"r²SCAN+rVV10": [10.3, 11.8, 12.7], "rev-vdW-DF2": [11.9, 13.0, "at once"], "optB88-vdW": [9.1, 10.8, 11.9], "spread": [2.8, 2.2, null]}}}, "fastest_reaction_by_r²SCAN+rVV10_at_250_C": {"equation": "Mo(MeCp)(CO)₂(NO) → O* + C₈H₇MoNO₂*", "doubts": ["Some of these results are doubtful; see the notes after them."], "sort": "scission of its N–O bond", "lengths_at_its_top_Å": {"N–O, parting": 1.64}, "barrier_eV": {"rev-vdW-DF2": 0.61, "optB88-vdW": 0.67}, "top_eV": {"rev-vdW-DF2": 0.0, "optB88-vdW": -0.17}, "reaction_energy_eV": {"r²SCAN+rVV10": -1.69, "rev-vdW-DF2": -1.19, "optB88-vdW": -1.43, "spread": "0.50 eV (30%)"}, "vibrations": "estimated", "log10_prefactor_per_second_at_250_C": 10.6, "notes_on_the_results": {"doubts": ["By r²SCAN+rVV10 at 250 °C its product mostly falls back, so its rate rests on the assumed further step, and would be higher if that is quicker.", "The search moved inhibitors by up to 1.9 Å across the face, and the energies include that. No barrier to those moves was calculated, so the layer may block more than this shows.", "Other bonds changed too, or an inhibitor was pushed up, and the energies include that."]}}, "log10_rate_of_the_fastest_reaction_per_site_per_second": {"r²SCAN+rVV10": [-0.9, -3.5], "rev-vdW-DF2": [-3.4, -5.7, -7.5], "optB88-vdW": [-1.2, -3.4, -5.6]}}}, "precursor_on_a_layer_with_one_molecule_missing": {"Mo(110)": {"cell": "1.54 nm², with 127 atoms in the slab and its layer, 2×2 k-points and a cutoff of 540 eV", "doubts": ["Some of these results are doubtful; see the notes after them."], "not_searched": ["No further reaction was searched, since in the learned potential the precursor reacts freely with the face itself."], "whole_molecule": {"held_by": "bonding of its N to the face's Mo, bonding of its Mo to the face's Mo, bonding of its C to the face's Mo, bonding of its O to the face's Mo and hydrogen bonding of its O to an inhibitor's H", "shortest_distances_Å": {"its C to the face's Mo": 2.11, "its Mo to the face's Mo": 2.68, "its N to the face's Mo": 1.98}, "height_of_its_Mo_above_the_undisturbed_layer's_highest_heavy_atom_Å": 0.0, "bader_charge_of_the_bound_molecule_e": -3.06, "binding_energy_eV": {"r²SCAN+rVV10": -6.34, "rev-vdW-DF2": -5.66, "optB88-vdW": -5.6, "spread": "0.74 eV (12%)"}, "vibrations": "estimated", "desorption": {"log10_prefactor_per_second_at_250_C": 21.8, "log10_rate_constant_per_second": {"r²SCAN+rVV10": [-53.2, -38.9, -29.1], "rev-vdW-DF2": [-45.1, -32.3, -23.6], "optB88-vdW": [-44.4, -31.7, -23.2], "spread": [8.8, 7.2, 5.9]}}}, "fastest_reaction_by_r²SCAN+rVV10_at_250_C": {"equation": "Mo(MeCp)(CO)₂(NO) → O* + C₈H₇MoNO₂*", "sort": "scission of its N–O bond", "lengths_at_its_top_Å": {"N–O, parting": 1.66}, "barrier_eV": {"r²SCAN+rVV10": 0.08, "rev-vdW-DF2": 0.03, "optB88-vdW": 0.01, "spread": "0.07 eV"}, "top_eV": {"r²SCAN+rVV10": -6.26, "rev-vdW-DF2": -5.62, "optB88-vdW": -5.59, "spread": "0.67 eV (11%)"}, "reaction_energy_eV": {"r²SCAN+rVV10": -9.93, "rev-vdW-DF2": -9.03, "optB88-vdW": -8.95, "spread": "0.98 eV (10%)"}, "vibrations": "estimated", "log10_prefactor_per_second_at_250_C": 12.8}, "log10_rate_of_the_fastest_reaction_per_site_per_second": {"r²SCAN+rVV10": [4.2, 4.2, 4.1], "rev-vdW-DF2": [4.2, 4.2, 4.1], "optB88-vdW": [4.2, 4.2, 4.1], "spread": [0.0, 0.0, 0.0]}, "other_reactions": [{"equation": "Mo(MeCp)(CO)₂(NO) → its products* (N–O parted)", "doubts": ["Some of these results are doubtful; see the notes after them."], "r²SCAN+rVV10": {"reaction_energy_eV": -3.57}, "notes_on_the_results": {"doubts": ["No barrier was found.", "At 250 °C its product mostly falls back.", "That nothing hinders its way from the gas is the learned potential's finding alone."]}}], "notes_on_the_results": {"doubts": ["It counts as whole here, but has taken so much charge from the surface that it has all but reacted."]}}}, "comparison": {"about": "These are calculated steps on ideal slabs, and no forecast of whether or where a film grows, even where the methods agree. A rule that we built on such steps called 22 of 50 published cases of selective deposition rightly (44%), where always saying “no selectivity” gets 25. What follows comes from the same states as the rates above. The precursor's uptake is how often an empty site gains it for at least a second. Where the bound molecule stays that long, every collision is assumed to count, less any that a calculated saddle before that state turns back. Otherwise it's the collisions times the chance of its likeliest reaction that leaves its central atom there. It has a range where a product can fall back or carry that atom off, or where the whole molecule, if it ignored its neighbours, would fill most sites but leaves within a second, as the further step that uses that state up takes a second or no time. Where r²SCAN+rVV10 has a by-product leave within that second, its calculated exit is the further step, and gives no range. By our own criterion the inhibitor stays where a lone molecule takes the layer's form within 100 s at 100 Pa, and then can't return to the gas within a second. A form that loses an H to a metal, or an acidic one to a bare metallic nitride's N or a metal's adsorbed O (whose hop to the metal is assumed), stays instead unless it's over 0.2 eV uphill in free energy, with that H adsorbed or gone as H₂ at 0.1 Pa, and always where we lack the H's energy. The layer is then taken to be complete, unless heat removes one of its molecules, or takes one over the top of a scission on a metal (other than a β hydrogen's), within a second, which may only thin it, and the precursor then has no rate. Nor has it where a form that wouldn't last crosses such a top, or loses one of two fragments other than H, sooner than it returns to the gas. Otherwise, where no form stays the surface is taken to be clean, though a few molecules may still break there, and where only another form does, whose layer wasn't calculated, the precursor has no rate. A layer is full by our own cut-off on what a further molecule gains, and a missing molecule's site is as it was before the inhibitor came. Further bonds, cross-links and reactions of a molecule's leftover ligands are left out, and only a few sorts of loss were searched. A form that has given off a by-product is assumed not to return, though on a hydroxylated oxide it might, by taking a neighbouring OH's proton.", "the_inhibitor's_fate": {"Mo(110)": {"note": "These leave out its decomposition, which has no calculated rate.", "r²SCAN+rVV10": ["stays unless it decomposes", "stays unless it decomposes", "stays unless it decomposes"], "rev-vdW-DF2": ["stays unless it decomposes", "stays unless it decomposes", "stays unless it decomposes"], "optB88-vdW": ["stays unless it decomposes", "stays unless it decomposes", "stays unless it decomposes"]}, "Si₃N₄": {"r²SCAN+rVV10": ["reacts too slowly to stay", "reacts too slowly to stay", "reacts too slowly to stay"], "rev-vdW-DF2": ["reacts too slowly to stay", "reacts too slowly to stay", "reacts too slowly to stay"], "optB88-vdW": ["reacts too slowly to stay", "reacts too slowly to stay", "reacts too slowly to stay"], "HSE06-D3(BJ)": ["reacts too slowly to stay", "reacts too slowly to stay", "reacts too slowly to stay"], "ωB97M-V": ["reacts too slowly to stay", "reacts too slowly to stay", "reacts too slowly to stay"]}}, "log10_of_the_precursor's_uptake_on_Mo(110)_over_that_on_Si₃N₄": {"without the inhibitor": {"r²SCAN+rVV10": [11.4, 10.3, 9.5], "rev-vdW-DF2": [12.9, 11.5, 10.5], "optB88-vdW": [9.8, 9.0, 8.4], "spread": [3.1, 2.5, 2.1]}}, "at_250_C": {"the inhibitor": "By r²SCAN+rVV10, on Mo(110) the inhibitor stays unless it decomposes, and on Si₃N₄ it reacts too slowly to stay. On Mo(110) no rate is given for the layer's loss by heat. The film's own surface is like Mo(110), so in this model further doses of the inhibitor would fare on the film as they do there.", "without the inhibitor": "By r²SCAN+rVV10, on Mo(110) the precursor binds by 6.8 eV and stays, and is assumed to be taken up at every collision, which is an upper limit, as any barrier on its way in is left out. On Mo(110) its bound state already has a bond far longer than in the gas, and so is partly reacted. On Si₃N₄ the precursor is taken up by reacting (Mo(MeCp)(CO)₂(NO) → Mo(MeCp)(CO)(NO)* + CO), at about 10^-6 s⁻¹. Its calculated uptake is at least tenfold faster on Mo(110) by all 3 methods."}}, "run_times": {"about": "Measured hours of all the calculations that this pair draws on, most of which other records share. A card is a GPU.", "programs": ["dft", "dft", "PET-MAD-S 1.6.0", "simple-dftd3 1.7"], "r²SCAN+rVV10": {"core_hours": 1275.78, "card_hours": 1.08}, "rev-vdW-DF2": {"core_hours": 129.34}, "optB88-vdW": {"core_hours": 148.17}, "HSE06-D3(BJ)": {"core_hours": 8.02, "card_hours": 0.07}, "ωB97M-V": {"core_hours": 51.88, "card_hours": 0.13}, "searches, and other runs": {"core_hours": 445.42, "card_hours": 0.21}}}